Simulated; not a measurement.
{"formula": "K2Mg(CO3)2", "space_group": "R-3m", "property": "Seebeck coefficient against doping and temperature", "of": {"carriers": "holes"}, "method": {"name": "Boltzmann equation at a constant relaxation time, on HSE06's bands with spin–orbit coupling, as our own script fitted them to its levels and r²SCAN's", "program": "The DFT code and BoltzTraP2 26.3.1", "known_error": "In our only tests with gaps over 1 eV in r²SCAN, on three oxides and TiCoSb, whose gaps reach 2.2 eV, it fell short of all 14 measured coefficients, typically by a third."}, "notes": ["BoltzTraP2 interpolated the bands from 73 k-points that symmetry leaves distinct, and misses further points near the edges by about 1 meV.", "Each mass is that of one parabolic band with as many holes and the same conductivity or Seebeck coefficient.", "While one sign of carrier conducts, the coefficient depends on how the relaxation time changes with energy, and not on its length. The second set of values has scattering in proportion to the density of states, which in doped crystals missed measurements by more, nearly always falling short, and sometimes had the wrong sign.", "The highest power factor is sought among the dopings of 10¹⁷ to 10²¹ per cm³ that give the coefficient the carriers' own sign, and leave the Fermi level within 0.5 eV of the gap.", "Doping only moves the Fermi level in the static crystal's bands, which is crude at 10²¹ per cm³. Phonon drag and polarons are left out, and whether the crystal can be so doped or so heated isn't calculated.", "The remaining notes are on the crystal's structure and ground state.", "The gap in r²SCAN is typically 20 to 30% too narrow, by our tests."], "caution": "Some of these results are doubtful; see the notes after them.", "values": {"net_doping_per_cm3": [1e+18, 1e+19, 1e+20, 1e+21], "seebeck_coefficient_microvolt_per_K": {"300 K": [625, 427, 234, 65], "600 K": [699, 501, 304, 118], "900 K": [744, 546, 348, 159]}, "seebeck_coefficient_with_scattering_by_density_of_states_microvolt_per_K": {"300 K": [579, 382, 197, 53], "600 K": [666, 468, 272, 87], "900 K": [704, 506, 308, 114]}, "seebeck_coefficient_by_axis_microvolt_per_K": {"a": {"300 K": [627, 429, 235, 65], "600 K": [700, 502, 305, 119], "900 K": [745, 546, 349, 159]}, "c": {"300 K": [563, 365, 168, 11], "600 K": [630, 432, 235, 69], "900 K": [693, 495, 300, 140]}}, "conductivity_over_relaxation_time_1e18_per_ohm_m_s": {"300 K": [0.015, 0.15, 1.4, 13], "600 K": [0.013, 0.13, 1.3, 12], "900 K": [0.012, 0.12, 1.2, 11]}, "conductivity_over_relaxation_time_by_axis_1e18_per_ohm_m_s": {"a": {"300 K": [0.021, 0.21, 2.1, 19], "600 K": [0.02, 0.2, 1.9, 18], "900 K": [0.017, 0.17, 1.7, 16]}, "c": {"300 K": [0.0011, 0.011, 0.095, 0.3], "600 K": [0.00059, 0.0058, 0.054, 0.28], "900 K": [0.00039, 0.0039, 0.037, 0.25]}}, "fermi_level_below_the_valence_band_top_eV": {"300 K": [-0.12, -0.06, 0.0, 0.12], "600 K": [-0.3, -0.18, -0.06, 0.11], "900 K": [-0.5, -0.32, -0.14, 0.08]}, "conductivity_mass_in_electron_masses": {"300 K": [1.9, 1.9, 2.0, 2.2], "600 K": [2.1, 2.1, 2.2, 2.4], "900 K": [2.4, 2.4, 2.4, 2.6]}, "seebeck_mass_in_electron_masses": {"300 K": [2.8, 2.8, 2.8, 2.2], "600 K": [2.5, 2.5, 2.4, 2.2], "900 K": [2.3, 2.3, 2.3, 2.2]}, "highest_power_factor_over_relaxation_time_1e10_W_per_m_K2_s": {"300 K": 9.1, "600 K": 18, "900 K": 27}, "doping_at_that_power_factor_per_cm3": {"300 K": 3e+20, "600 K": 5e+20, "900 K": 9e+20}, "seebeck_coefficient_at_that_power_factor_microvolt_per_K": {"300 K": 158, "600 K": 167, "900 K": 168}, "gap_of_these_bands_eV": 6.18}, "structure": {"cell": {"a": 5.154, "c": 17.184}, "sites": [["K", "6c", 0, 0, 0.2103], ["Mg", "3a", 0, 0, 0], ["C", "6c", 0, 0, 0.404], ["O", "18h", 0.1443, 0.8557, 0.5947]], "relaxed_in": "r²SCAN", "starting_structure": "a calculated one from the Materials Project"}, "ground_state": {"method": "r²SCAN", "program": "dft", "energy_above_hull_meV_per_atom": 0, "magnetic_order": "none"}, "notes_on_the_results": {"notes": ["The bands are r²SCAN's, corrected by a fit to HSE06's own levels at 46 k-points. Near the edges the fit misses a point that is left out of it by about 3 meV, on average.", "The bands have a gap of 6.18 eV, against a gap of 4.90 eV in r²SCAN with spin–orbit coupling.", "Within 0.3 eV of their top, the valence bands have maxima at Γ (one valley) and at the zone-boundary point k = (0, 0, 1.5) (one valley, 0.26 eV lower). Here k is in the reciprocal axes of the conventional cell. Valleys with a barrier of under 15 meV between them count as one.", "The values without an axis are for grains of all orientations side by side. It can conduct under 5% as well along c as it does at best, so the coefficient there is of little use."]}, "run_times": {"this_property": ["r²SCAN+SOC single point with band energies, 3 runs (11 atoms, 108 k-points): from 7 s (bands at 10 k-points) to 10 s (bands at 57 k-points) on 16 vCPUs (AMD EPYC), summing to 26 s.", "Gaussian-process model of a hybrid's correction to the bands, 3 runs: 1 to 2 s each on 4 vCPUs (AMD EPYC), summing to 4 s.", "HSE06+SOC single point with band energies, 2 runs (11 atoms, 50 k-points, light settings): 42 s (bands at 20 k-points) and 62 s (bands at 16 k-points) on 16 vCPUs (AMD EPYC).", "BoltzTraP2, band interpolation and Boltzmann transport (11 atoms, 5 bands, 73 irreducible k-points): 4 s on 4 vCPUs (AMD EPYC).", "BoltzTraP2, band interpolation and search for valleys (11 atoms, 5 bands, 73 irreducible k-points): 2 s on 4 vCPUs (AMD EPYC).", "Together these used 35 vCPU-minutes."]}}